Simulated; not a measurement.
{"formula": "C18H42B20", "space_group": "P-1", "property": "orbital make-up of the electronic states", "method": {"name": "r²SCAN+rVV10, with Löwdin's projections of the states", "program": "our DFT code", "known_error": "In our tests on 61 crystals, our DFT code and VASP agreed within 0.05 eV on a centre and 1 point on a share nine times in ten, but another choice of orbitals often changes a share by 10 to 60% of itself, and typically moves a centre by 0.1 eV, or by 0.3 for an early metal's d and 0.7 for a metal's p."}, "notes": ["Our DFT code projects the states on free atoms' orbitals, made orthogonal by Löwdin's method, and our own script averages over energy, so counts and shares are approximate.", "A shell's centre is the mean energy of the middle 80% of its filled states, over all its element's atoms, and its marks are the means around their 10% and 90% points. Its count includes its share of the bonds, so a formally empty shell has one too.", "Energies are from the valence-band top, and states are counted down to −12 eV, or −17 for C 2p and B 2p. A shell may have gaps between its marks, so its centre is a mean and needn't be a level. Weight in a distant band can pull a mark far out, and the centre too.", "The shares of the highest filled and the lowest empty state are means over any states that are degenerate with them. Those within 0.3 eV can differ, since a flatter band nearby can outweigh that state.", "The rest of the states lies in shells that aren't named, such as most elements' outer s, or in no orbital, as between the atoms.", "The remaining notes are on the crystal's structure and ground state.", "In a crystal of molecules, the gap in r²SCAN+rVV10 was typically 35 to 45% narrower than by G₀W₀ in our tests."], "values": {"filled_shells": {"C 2p": {"electrons_per_atom": 3.2, "centre_eV": -4.3, "lower_mark_eV": -10.3, "upper_mark_eV": -0.7}, "H 1s": {"electrons_per_atom": 0.8, "centre_eV": -3.63, "lower_mark_eV": -8.2, "upper_mark_eV": -1.5}, "B 2p": {"electrons_per_atom": 2.3, "centre_eV": -4.01, "lower_mark_eV": -10.4, "upper_mark_eV": -1.6}}, "shares_within_0.3_eV_of_the_valence_band_top_percent": {"C 2p": 82, "B 2p": 9, "H 1s": 7, "the rest": 1}, "shares_within_0.3_eV_of_the_conduction_band_bottom_percent": {"B 2p": 57, "C 2p": 35, "H 1s": 2, "the rest": 5}, "shares_of_the_highest_filled_state_percent": {"C 2p": 83, "B 2p": 10, "H 1s": 6, "the rest": 1}, "shares_of_the_lowest_empty_state_percent": {"B 2p": 57, "C 2p": 35, "H 1s": 2, "the rest": 5}}, "structure": {"cell": {"a": 7.067, "b": 9.966, "c": 10.715, "alpha": 80.83, "beta": 73.56, "gamma": 80.27}, "sites": [["C", "2i", 0.0097, 0.0355, 0.0557], ["C", "2i", 0.0542, 0.1809, 0.2822], ["C", "2i", 0.0809, 0.2472, 0.3835], ["C", "2i", 0.1169, 0.3042, 0.4637], ["C", "2i", 0.1659, 0.3779, 0.554], ["C", "2i", 0.3497, 0.3111, 0.6009], ["C", "2i", 0.3715, 0.548, 0.1919], ["C", "2i", 0.4015, 0.4061, 0.6807], ["C", "2i", 0.4175, 0.6499, 0.2678], ["H", "2i", 0.0267, 0.818, 0.2121], ["H", "2i", 0.0381, 0.3992, 0.1262], ["H", "2i", 0.0377, 0.3925, 0.639], ["H", "2i", 0.1579, 0.9895, 0.5658], ["H", "2i", 0.1912, 0.4814, 0.5055], ["H", "2i", 0.2192, 0.7497, 0.9908], ["H", "2i", 0.2207, 0.207, 0.9047], ["H", "2i", 0.2394, 0.5861, 0.1567], ["H", "2i", 0.2817, 0.9667, 0.3304], ["H", "2i", 0.2728, 0.43, 0.7633], ["H", "2i", 0.3078, 0.7226, 0.6929], ["H", "2i", 0.2892, 0.6755, 0.35], ["H", "2i", 0.3213, 0.2125, 0.659], ["H", "2i", 0.3383, 0.9896, 0.8017], ["H", "2i", 0.3464, 0.4503, 0.2526], ["H", "2i", 0.3675, 0.9378, 0.032], ["H", "2i", 0.4008, 0.2078, 0.1406], ["H", "2i", 0.4269, 0.5044, 0.62], ["H", "2i", 0.4433, 0.7466, 0.2048], ["H", "2i", 0.475, 0.2894, 0.5162], ["H", "2i", 0.496, 0.5272, 0.1065], ["B", "2i", 0.0288, 0.9377, 0.2004], ["B", "2i", 0.0341, 0.2795, 0.1379], ["B", "2i", 0.0831, 0.9541, 0.6769], ["B", "2i", 0.1169, 0.8032, 0.9222], ["B", "2i", 0.1459, 0.1708, 0.0157], ["B", "2i", 0.173, 0.7937, 0.753], ["B", "2i", 0.1804, 0.0196, 0.2608], ["B", "2i", 0.189, 0.9473, 0.8084], ["B", "2i", 0.2351, 0.0103, 0.0917], ["B", "2i", 0.2528, 0.164, 0.1462]], "relaxed_in": "r²SCAN+rVV10", "starting_structure": "a measured one from the Crystallography Open Database"}, "ground_state": {"method": "r²SCAN+rVV10", "program": "our DFT code", "energy_above_hull_meV_per_atom": 125, "magnetic_order": "none"}, "notes_on_the_results": {"notes": ["The remaining notes are on the crystal's structure and ground state.", "Its volume ends 5% smaller than in the measured structure from which it began. The calculation leaves out thermal and zero-point expansion."]}, "run_times": {"this_property": ["Our DFT code, r²SCAN+rVV10 single point with density of states (80 atoms, 36 k-points, 324-point k-mesh for the density of states): 7.3 min on 16 vCPUs (AMD EPYC)."]}}